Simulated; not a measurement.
{"formula": "MgZnSe2", "space_group": "Cm", "property": "Bader charges", "method": {"name": "r²SCAN+rVV10, with Bader's analysis of the density", "program": "our DFT code", "known_error": "In our tests on over 100 crystals, our DFT code's and VASP's mean charges of an element differed by 0.01 e in the median, and by about 0.3 e at most, in perchlorates, where our DFT code's match a calculation with all the electrons."}, "notes": ["Sites are numbered by element in the order of the structure's list, and are given only where an element's atoms differ by 0.05 e or more.", "A Bader charge is not an oxidation state: in a salt it's usually smaller, and in an alloy it also counts how the atoms share the space.", "Our own script averages the atoms' charges, and gives any maximum of the density on a bond between two like atoms of a non-metal or metalloid to those atoms.", "The remaining notes are on the crystal's structure and ground state.", "The gap in r²SCAN+rVV10 is typically 20 to 30% too narrow, by our tests."], "structure": {"cell": {"a": 13.559, "b": 4.079, "c": 7.104, "beta": 99.85}, "sites": [["Mg", "2a", 0, 0, 0], ["Mg", "2a", 0.2462, 0, 0.7406], ["Zn", "2a", 0.4946, 0, 0.492], ["Zn", "2a", 0.7485, 0, 0.2498], ["Se", "2a", 0.1914, 0, 0.0687], ["Se", "2a", 0.4372, 0, 0.8004], ["Se", "2a", 0.6782, 0, 0.5455], ["Se", "2a", 0.9321, 0, 0.3162]], "relaxed_in": "r²SCAN+rVV10", "starting_structure": "a calculated one from the Alexandria database"}, "values": {"mean_charges_e": {"Mg": 1.65, "Zn": 0.84, "Se": -1.24}, "charges_of_unlike_sites_e": {"Se1": -1.25, "Se2": -1.44, "Se3": -1.24, "Se4": -1.04}, "mean_basin_volumes_Å3": {"Mg": 6.7, "Zn": 14.8, "Se": 37.7}}, "ground_state": {"method": "r²SCAN+rVV10", "program": "our DFT code", "energy_above_hull_meV_per_atom": 26, "magnetic_order": "none"}, "run_times": {"this_property": ["Our DFT code, r²SCAN+rVV10 single point with Bader charges (8 atoms, 225 k-points): 27 s on 4 vCPUs (AMD EPYC)."]}}